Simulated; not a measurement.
{"formula": "Bi12SnO20", "space_group": "I23", "property": "phonon spectrum", "method": {"name": "harmonic phonons by finite displacements in r²SCAN", "program": "The DFT code for the forces and phonopy 4.13 for the interpolation, with our own scripts for the force constants and sums", "known_error": "In our tests of r²SCAN on insulators without moments, the highest optical frequency at Γ, without any longitudinal shift, was typically 1.3% from the measured one (91 crystals) and the entropy at 298 K 1.2% (62), with nine in ten within about 6 and 4%, but one soft polar mode was 30% too low."}, "notes": ["The force constants are from frozen waves at 3 distinct wavevectors, on a superlattice that is at least 17 Å across.", "The LO–TO splitting is from Born charges and ε∞ found by perturbation theory with r²SCAN.", "The sums over the modes are given whether or not the crystal survives to each temperature, and leave out anharmonicity and thermal expansion.", "An instability between the calculated wavevectors could be missed, as could a weak one to a uniform strain.", "The Debye temperature is that of a Debye spectrum with the same mean frequency, and can lie far from the usual one, which rests on the sound waves.", "The dispersion's lines are in the reciprocal axes of the conventional cell, and run from Γ up to the wave that doubles the primitive cell. A point with * is interpolated, which is least sure for the lowest branches, and can make a real mode imaginary. At ζ = 0 the longitudinal modes have their shift for that direction. Only the lowest and the highest modes are listed, and … stands for the rest.", "The vibrations are calculated without spin–orbit coupling, which can shift them with such heavy atoms.", "The remaining notes are on the crystal's structure and ground state.", "With spin–orbit coupling a gap in r²SCAN is usually too narrow, so it needn't be nearer the real one than the gap without."], "caution": "The crystal's structure or ground state is in some doubt; see the notes after the results.", "structure": {"cell": {"a": 10.26}, "sites": [["Bi", "24f", 0.0153, 0.1767, 0.3198], ["Sn", "2a", 0, 0, 0], ["O", "8c", 0.1888, 0.1888, 0.1888], ["O", "8c", 0.3894, 0.3894, 0.3894], ["O", "24f", 0.0119, 0.3661, 0.7455]], "relaxed_in": "r²SCAN", "starting_structure": "a calculated one from the Materials Cloud three-dimensional crystals database, as copied in the data set Massive Atomic Diversity"}, "values": {"has_imaginary_modes": false, "highest_frequency_cm-1": 651, "optical_frequencies_at_gamma_cm-1": [46, 46, 46, 49, 49, 49, 54, 54, 54, 63, 66, 66, 84, 86, 86, 87, 87, 87, 96, 96, 96, 102, 102, 102, 107, 107, 107, 112, 112, 112, 127, 127, 129, 129, 129, 143, 166, 169, 169, 169, 180, 180, 180, 204, 204, 207, 207, 207, 219, 219, 219, 246, 246, 246, 252, 279, 279, 279, 279, 279, 311, 311, 311, 317, 350, 350, 350, 354, 354, 369, 369, 369, 442, 442, 451, 451, 451, 480, 480, 480, 524, 524, 524, 548, 563, 563, 563, 588, 588, 588, 626, 626, 627, 627, 627, 642], "frequencies_at_zone_boundary_cm-1": {"H": [30, 30, 30, 43, 43, 43, 49, 49, 55, 55, 55, 66, 66, 66, 82, 82, 82, 89, 89, 90, 96, 96, 96, 102, 102, 102, 108, 108, 108, 108, 116, 116, 118, 118, 118, 126, 126, 126, 140, 141, 141, 141, 176, 184, 184, 184, 198, 198, 198, 209, 209, 232, 232, 232, 239, 239, 273, 273, 273, 275, 275, 275, 324, 324, 324, 332, 337, 337, 339, 339, 339, 376, 376, 376, 384, 432, 432, 432, 468, 468, 468, 485, 485, 537, 537, 537, 551, 551, 551, 601, 601, 601, 607, 607, 618, 618, 618, 642, 651], "N": [35, 37, 37, 41, 45, 47, 50, 51, 53, 57, 58, 61, 64, 69, 70, 70, 78, 78, 79, 83, 90, 94, 97, 100, 102, 103, 107, 108, 109, 110, 114, 119, 122, 122, 127, 130, 132, 137, 138, 153, 157, 164, 175, 180, 180, 183, 192, 203, 208, 219, 226, 230, 231, 233, 238, 247, 253, 254, 257, 270, 277, 291, 306, 312, 316, 323, 327, 340, 348, 352, 359, 362, 371, 374, 376, 438, 445, 451, 454, 462, 472, 482, 491, 530, 534, 548, 549, 570, 576, 585, 586, 592, 596, 611, 623, 627, 632, 638, 642]}, "dispersion_cm-1": {"(ζ, 0, 0)": {"ζ = 0": [0, 0, 0, 46, 46, 48, 49, 49, 53, 54, 54, 55, 63, 66, 66, 84, 86, 86, 87, 87, 87, 96, 96, 97, "…", 619, 626, 626, 627, 627, 634, 642], "ζ = 1/2*": [24, 27, 38, 38, 44, 47, 49, 51, 51, 54, 59, 60, 62, 66, 71, "…", 618, 627, 629, 642, 643], "ζ = 1": [30, 30, 30, 43, 43, 43, 49, 49, 55, 55, 55, 66, 66, 66, 82, 82, 82, 89, 89, 90, 96, 96, 96, 102, 102, 102, 108, 108, 108, 108, 116, 116, 118, 118, 118, 126, 126, 126, "…", 601, 601, 601, 607, 607, 618, 618, 618, 642, 651]}, "(ζ, ζ, 0)": {"ζ = 0": [0, 0, 0, 46, 46, 48, 49, 49, 53, 54, 54, 55, 63, 66, 66, 84, 86, 86, 87, 87, 87, 96, 96, 97, "…", 619, 626, 626, 627, 627, 634, 642], "ζ = 1/4*": [20, 24, 35, 38, 43, 47, 50, 51, 52, 55, 57, 59, 61, 65, 66, "…", 625, 626, 634, 636, 642], "ζ = 1/2": [35, 37, 37, 41, 45, 47, 50, 51, 53, 57, 58, 61, 64, 69, 70, "…", 623, 627, 632, 638, 642]}, "(ζ, ζ, ζ)": {"ζ = 0": [0, 0, 0, 46, 46, 48, 49, 49, 53, 54, 54, 55, 63, 66, 66, 84, 86, 86, 87, 87, 87, 96, 96, 97, "…", 619, 626, 626, 627, 627, 634, 642], "ζ = 1/2*": [35, 41, 43, 43, 43, 48, 48, 48, 54, 60, 60, 60, 65, 68, 74, 74, 74, 78, 78, 78, 89, 89, 89, 103, 104, 104, 104, 112, 112, 112, 117, "…", 590, 591, 605, 605, 605, 633, 633, 633, 643], "ζ = 1": [30, 30, 30, 43, 43, 43, 49, 49, 55, 55, 55, 66, 66, 66, 82, 82, 82, 89, 89, 90, 96, 96, 96, 102, 102, 102, 108, 108, 108, 108, 116, 116, 118, 118, 118, 126, 126, 126, "…", 601, 601, 601, 607, 607, 618, 618, 618, 642, 651]}}, "density_of_states": {"bin_width_cm-1": 40, "percent_of_modes": [3, 15, 15, 8, 7, 8, 6, 4, 6, 4, 1, 5, 2, 5, 5, 6, 1]}, "mean_frequency_cm-1": 262, "mean_frequency_by_element_cm-1": {"Bi": 104, "Sn": 188, "O": 361}, "debye_temperature_of_the_mean_frequency_K": 503, "widest_gap_cm-1": 44, "branch_groups": [{"branches": 75, "range_cm-1": [0, 384], "kinetic_energy_percent": {"O": 49, "Bi": 47}}, {"branches": 8, "range_cm-1": [428, 491], "kinetic_energy_percent": {"O": 97}}, {"branches": 16, "range_cm-1": [524, 651], "kinetic_energy_percent": {"O": 95}}], "zero_point_energy_meV_per_atom": 48.7, "vibrational_free_energy_meV_per_atom": {"50 K": 48, "100 K": 44, "200 K": 27, "298 K": 2, "600 K": -117, "1000 K": -330}, "vibrational_entropy_J_per_K_mol_atoms": {"50 K": 4.3, "100 K": 10.7, "200 K": 21.2, "298 K": 29.1, "600 K": 44.9, "1000 K": 57.3}, "isochoric_heat_capacity_J_per_K_mol_atoms": {"50 K": 6.7, "100 K": 12.1, "200 K": 18.2, "298 K": 21.1, "600 K": 23.8, "1000 K": 24.5}, "isochoric_specific_heat_at_298_K_J_per_g_K": 0.236, "mean_on_site_force_constant_N_per_m": {"Bi": 217, "Sn": 450, "O": 149}, "rms_displacement_along_one_axis_at_298_K_Å": {"Bi": 0.094, "Sn": 0.085, "O": 0.11}, "rms_displacement_along_one_axis_at_0_K_Å": {"Bi": 0.033, "Sn": 0.035, "O": 0.063}}, "ground_state": {"method": "r²SCAN", "program": "dft", "energy_above_hull_meV_per_atom": 16, "magnetic_order": "none"}, "notes_on_the_results": {"notes": ["The optical frequencies at Γ are without the shift of the longitudinal modes, which takes none above the highest.", "The zone's boundary is listed only where a wave doubles the cell. The softest mode there has 93% of its kinetic energy on Bi.", "The remaining notes are on the crystal's structure and ground state.", "The ground state's band edges weren't searched for again with spin–orbit coupling, so its gap with that may be too wide.", "Without spin–orbit coupling, a wide gap in r²SCAN of an oxide of Bi is typically within about 10% of the measured edge of absorption."]}, "run_times": {"this_property": ["r²SCAN single point (33 atoms, 32 k-points): 35 s on 4 vCPUs (AMD EPYC).", "r²SCAN single point, 77 runs: from 16 s (33 atoms, 32 k-points) to 2.3 min (66 atoms, 16 k-points) on 16 vCPUs, summing to 68 min.", "r²SCAN DFPT permittivity and Born charges with their ground state (33 atoms, 3×3×3 k-mesh, further k-points of its own for the field's response): 37 s on 16 vCPUs (AMD EPYC).", "phonopy, phonon spectrum and thermal properties from given force constants (33 atoms): 7 s on 4 vCPUs (Intel Xeon).", "phonopy, phonon density of states from given force constants (33 atoms): 2 s on 4 vCPUs (Intel Xeon).", "phonopy, phonon dispersion from given force constants (33 atoms): 2 s on 4 vCPUs (Intel Xeon).", "Together these used 18 vCPU-hours."]}}